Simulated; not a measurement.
{"formula": "Nb6InSn", "space_group": "Pm-3", "property": "magnetic moments under pressure", "method": {"name": "r²SCAN, from cells of slightly less and more volume with the shape and atoms relaxed, at 0 K", "program": "dft", "known_error": "In our tests of r²SCAN on three strongly magnetic metals, the net moment's fall with pressure was within 12% of the measured one in two of them, but three times too small in YFe₂, and in 29 crystals whose d ln m/d ln V was 1 or more, another meta-GGA found no magnetic order in half, and typically differed by a factor of two in the rest."}, "notes": ["The values leave out spin–orbit coupling."], "caution": "The crystal's structure or ground state is in some doubt; see the notes after the results.", "values": {"log_moment_slope_with_log_volume": null, "hydrostatic_bulk_modulus_GPa": 165}, "structure": {"cell": {"a": 5.307}, "sites": [["Nb", "6f", 0.2518, 0, 0.5], ["In", "1a", 0, 0, 0], ["Sn", "1b", 0.5, 0.5, 0.5]], "relaxed_in": "r²SCAN", "starting_structure": "a calculated one, made by putting other elements into a structure from the Materials Project or the Crystallography Open Database and relaxing it with the learned potential PET-OMat"}, "ground_state": {"method": "r²SCAN", "program": "dft", "energy_above_hull_meV_per_atom": 20, "magnetic_order": "ferromagnetic", "kind_of_order_is_decided_in_this_method": false}, "notes_on_the_results": {"notes": ["With 2% less and more volume (steps of 0.02 in ln V), and the shape and atoms relaxed, in the same magnetic order, the pressure changes by +3.43 and −3.16 GPa, which is a bulk modulus of 165 GPa.", "The remaining notes are on the crystal's structure and ground state.", "Learned potentials relaxed some other structures of this formula and put them higher, and DFT didn't calculate them, so one may still be lower.", "The magnetic order is undecided, since the lowest states are too close to rank with confidence. DFT often gives a metal weak moments that the real one lacks, so this one's may not be real.", "The moments vanish in a run with spin–orbit coupling, so the magnetic order that is given may exist only without it.", "The run with spin–orbit coupling was repeated from larger moments and by direct minimisation, which found no state that keeps the moments. No other order of spins was started. On the same coarse k-mesh, a run without the coupling has 36% of the ground state's largest moment, so these runs can't show what the coupling does to the ground state's own moments. The first runs, with the coupling and without it, were on the DFT code, and the repeats on 0.2.0."]}, "run_times": {"this_property": ["r²SCAN relaxation in a fixed cell, 3 runs (8 atoms, 686 k-points, spin-polarised, 3 steps): 16 to 19 s each on 16 vCPUs (AMD EPYC), summing to 52 s."]}}